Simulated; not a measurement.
{"formula": "Ca2Au4ZnAl3", "space_group": "P-4m2", "property": "electric field gradients and quadrupole couplings", "method": {"name": "r²SCAN", "program": "dft", "known_error": "In our tests on 74 crystals, 83 quadrupole couplings of various elements lay typically 10% from the measured ones, and within 25% four times in five, though small ones can be far off."}, "notes": ["Spin–orbit coupling is left out, which can move the gradients at and beside Au. In our tests it moved some heavy elements' by next to nothing, and Bi's in Bi₂Se₃ by over half."], "caution": "Some of these results are doubtful; see the notes after them.", "values": {"sites": null}, "structure": {"cell": {"a": 4.416, "c": 10.337}, "sites": [["Ca", "2g", 0, 0.5, 0.25], ["Au", "1a", 0, 0, 0], ["Au", "1b", 0.5, 0.5, 0], ["Au", "2g", 0, 0.5, 0.6323], ["Zn", "1c", 0.5, 0.5, 0.5], ["Al", "1d", 0, 0, 0.5], ["Al", "2g", 0, 0.5, 0.8728]], "relaxed_in": "r²SCAN", "starting_structure": "a calculated one from the Alexandria database"}, "ground_state": {"method": "r²SCAN", "program": "dft", "energy_above_hull_meV_per_atom": 11, "magnetic_order": "none"}, "notes_on_the_results": {"notes": ["The gradients are for atoms at rest. Vzz is the tensor's principal value of largest size, in 10²¹ V/m², and η its asymmetry. C_Q is the size of eQVzz/h, for ¹⁹⁷Au, which has spin 3/2 and Q = +547 mb (Stone, IAEA, INDC(NDS)-0833, 2021). A site's number counts its element's sites in the structure's order. None is given as a value, since a gradient at Au didn't settle.", "At Au1, Vzz = +2.77 along c and η = 0, so ¹⁹⁷Au has C_Q = 36.7 MHz and its NQR line at 18.3 MHz.", "The gradient at Au2 didn't settle, since its Vzz of about +3.01 changes by 0.75 on a coarser mesh of k-points.", "At Au3, Vzz = +8.60 at right angles to c and η = 0.67, so ¹⁹⁷Au has C_Q = 114 MHz and its NQR line at 61.1 MHz.", "By Löwdin's projections, Au1's d orbitals hold 9.62 electrons, and dxy + dx²−y² − (dxz + dyz)/2 − dz² is 0.00, with z along the axis of Vzz; Au3's d orbitals hold 9.64 electrons, and dxy + dx²−y² − (dxz + dyz)/2 − dz² is −0.05, with z along the axis of Vzz. These counts move charge from anions to cations, so they compare only between sites with like neighbours, and to about 0.03 electron. A positive imbalance makes Vzz more positive, but uneven p orbitals, which aren't counted, often outweigh it.", "Vzz at other sites: Ca +0.73, Zn +2.43, Al1 −0.30, Al2 −0.48. Vzz at Al1 is unsure, since it changes much with the k-points.", "At another element's site that isn't called unsure, a coarser mesh of k-points may change the gradient by up to a quarter, or by 0.04 × 10²¹ V/m² where it is small."]}, "run_times": {"this_property": ["r²SCAN single point with electric field gradients, 2 runs (10 atoms, 800 eV cutoff): 42 s (968 k-points) and 74 s (1,960 k-points) on 16 vCPUs (AMD EPYC).", "r²SCAN single point (10 atoms, 432 k-points): 34 s on 4 vCPUs (AMD EPYC).", "Together these used 33 vCPU-minutes."]}}